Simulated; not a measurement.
{"film": "amorphous Ga–Zn oxide (Ga:Zn = 1:1)", "defect": "one H in an oxygen vacancy", "method": "Plane-wave PAW DFT in VASP 6.6.1, with the potentials In_d, Ga_d_GW, Zn, O and H, at 450 eV, in a periodic amorphous cell of about 72 metal atoms, made self-consistent at the one k-point (¼, ¼, ¼). Each run begins with a rough one in PBEsol, which in a charged cell gives a BRMIX warning, as it starts from neutral atoms. Every run is a single point at a structure that r²SCAN relaxed in our DFT code, in a cell that a learned potential had quenched. A defect's structure is a minimum from a search about one site. It needn't be the lowest there, nor its charge the stable one. The cell has one defect for about 100 O, and a uniform background cancels any charge. Its O are matched to the perfect film's by the least movement, which also names any vacant site, and a distance from the defect is from the nearest of that site and its H. r²SCAN and LAK are meta-GGAs, and HSE06 is a screened hybrid. A quadrupole coupling, as NMR sees it, is C_Q = eQV_zz/h, where V_zz is the largest principal value in size of the electric field gradient at the nucleus, with the atoms at rest and no spin. η is that tensor's asymmetry, from 0 to 1, and near 1 the sign of C_Q means little. Q is 2.85783 for ²H, −25.58 for ¹⁷O, 772 for ¹¹⁵In, 107 for ⁷¹Ga and 122 for ⁶⁷Zn, in mb (Pyykkö, Mol. Phys. 116, 1328, 2018), the last good to 8%. The cores are frozen, so their polarisation is left out. The atoms described are any H, any hydroxyl's O, the nearest metal to any H on metal and, where electrons are trapped, the nearby metal or pair of metals whose spheres gain most s electrons in r²SCAN. Beside an H, those must also match the metals that hold the electrons in our DFT code. If that leaves no O or no metal, the most changed one is added, which is that within 4 Å whose 1s level the defect moves most, up or down. In, Ga and Zn count as bonded to O within 2.65, 2.35 and 2.5 Å, and to H within 2.45, 2.2 and 2.25, and H to O within 1.3.", "film's_making": "The film is modelled by 8 cubic, periodic and stoichiometric cells of 162 atoms, with no surface and no hydrogen of their own. A learned potential cooled each from a melt, at 10 K/ps from 1,900 to 700 K, at no pressure. r²SCAN relaxed the cells to zero pressure, though a cube keeps a shear stress of about 1 GPa, and aged them: it put a vacancy (neutral, and +2) or a proton at each O, or a hydride beside each metal atom, relaxed, undid that and relaxed again, and kept any form that was over 0.04 eV lower with no O–O or metal–metal bond. A wider search can still find lower ones. A sputtered or ALD film isn't made so, and its structure may differ.", "known_errors": "Against PySCF's r²SCAN with all electrons in 11 small molecules, the gradients at In, Ga and Zn were on average 10 to 12% too small with the usual potentials, and 2 to 4% with semicore ones, which free the next s and p shells. With either they were about 4% too small at O, and 3% too large at H. In four cells of amorphous InGaZnO₄, semicore potentials raised In's by 10%, Ga's by 9% and Zn's by 4%. No value here is corrected for that. In five defects' cells with the usual potentials, a cutoff of 600 eV or four k-points moved an element's in r²SCAN by under 1% on average. No larger cell was tried, and no second code has repeated a film.", "lab_check": "Against seven measured couplings of Zn, Ga and O in crystalline oxides and hydroxides, r²SCAN's median miss was 20%, which misses our bar of 15%, LAK's 20% and HSE06's 18%. r²SCAN's were 20 to 26% too small at three Ga, 43% at the one Zn, and up to 17% too large at three O. With semicore potentials, which we tried afterwards, its median miss was 18%. We found none at In or H, or in a film.", "series": "Quadrupole couplings: single H atoms in oxygen vacancies in amorphous Ga–Zn oxide (Ga:Zn = 1:1)", "cell": {"name": "cell 2, site 115", "atoms_with_no_defect": "Ga36 Zn36 O90", "side_Å": 12.53, "film's_density_g/cm³": 5.17}, "charge": "+1", "hydrogen_is": "H on metal", "metals_about_the_vacant_site_in_the_perfect_film": "Ga2Zn", "atoms_within_4_Å_of_the_defect_or_described_below,_by_their_numbers_in_this_cell,_xyz_in_Å": "the vacant site: 0.14 -0.10 -0.79; H 161: 0.00 0.00 0.00; Zn 49: -1.06 -1.19 0.22; O 152: 1.85 0.63 -1.59; Ga 17: 1.88 0.76 0.19; Ga 32: 0.54 0.16 -2.82; Zn 41: -0.56 1.33 2.03; O 103: -1.19 -0.31 -2.91; O 90: 0.95 2.16 1.06; O 119: -1.89 -0.40 1.90; O 121: 2.39 -0.80 1.12; O 149: -0.20 -2.83 0.81; Ga 30: 1.63 -2.57 0.63; O 87: 1.41 -1.34 -3.42; O 156: -2.49 -1.98 -0.86; O 145: 1.99 -2.99 -1.09; Zn 43: -1.89 -2.06 -2.86; O 97: 0.82 1.71 -3.72; O 123: -2.31 2.18 1.74; Zn 40: -2.43 1.15 -3.14; Zn 52: 2.35 2.33 -2.51; Ga 26: 2.78 -2.10 -2.49; Ga 1: -3.35 0.72 1.55; O 135: 3.40 2.02 0.32; O 146: 0.11 -1.47 3.69", "nuclei": [{"nucleus": "²H of atom 161", "is": "an H on metal", "neighbours_(and_how_many_O_each_metal_has)": "Zn at 1.61 Å (3 O), Ga at 2.03 Å (4 O); nearest O at 2.52 and 2.59 Å", "C_Q_MHz": {"r²SCAN": 0.068, "LAK": 0.07, "HSE06": 0.07}, "η": {"r²SCAN": 0.03, "LAK": 0.03, "HSE06": 0.03}}, {"nucleus": "¹⁷O of atom 135", "is": "the most changed O within 4 Å", "neighbours_(and_how_many_O_each_metal_has)": "Ga at 1.89 Å (4 O), Ga at 1.90 Å (5 O), Ga at 1.99 Å (4 O)", "from_the_defect_Å": 3.97, "in_the_perfect_film": "Ga at 1.82 Å (4 O), Ga at 1.88 Å (5 O), Zn at 2.00 Å (5 O)", "moved_from_there_Å": 1.06, "in_the_perfect_film_in_r²SCAN": {"C_Q_MHz": 4.72, "η": 0.76}, "C_Q_MHz": {"r²SCAN": 4.67, "LAK": 4.47, "HSE06": 4.79}, "η": {"r²SCAN": 0.4, "LAK": 0.4, "HSE06": 0.39}}, {"nucleus": "⁶⁷Zn of atom 49", "is": "the nearest metal to an H on metal", "neighbours": "O at 1.94, 1.95 and 2.03 Å; H at 1.61 Å; nearest metal Ga at 3.05 Å", "from_the_defect_Å": 1.61, "in_the_perfect_film": "O at 1.93, 1.94, 1.97 and 1.98 Å; nearest metal Zn at 2.92 Å", "moved_from_there_Å": 0.08, "in_the_perfect_film_in_r²SCAN": {"C_Q_MHz": -6.9, "η": 0.79}, "C_Q_MHz": {"r²SCAN": -17.4, "LAK": -17.6, "HSE06": -18.3}, "η": {"r²SCAN": 0.82, "LAK": 0.82, "HSE06": 0.81}}], "other_atoms_within_4_Å": {"columns": "the atom (and its neighbours), its distance from the defect in Å, C_Q in MHz in the perfect film in r²SCAN, the same here in r²SCAN, LAK and HSE06, and η here in r²SCAN", "rows": ["O 152 (Ga2Zn, was GaZn2) 2.02 -4.41 3.71 3.42 3.88 0.97", "Ga 17 (4 O and 1 H, was 4 O) 2.03 -16.7 21.4 21.8 22.1 0.73", "Ga 32 (4 O) 2.09 -6.6 24.3 24.4 25.3 0.58", "Zn 41 (4 O) 2.49 29.7 22.1 22.6 22.3 0.62", "O 103 (GaZn2) 2.52 3.67 4.78 4.45 4.93 0.63", "O 90 (Ga2Zn2, was Ga2Zn) 2.59 4.65 2.29 2.17 2.42 0.71", "O 119 (Ga2Zn2) 2.71 2.39 -2.36 -2.21 -2.50 0.83", "O 121 (Ga3) 2.76 6.07 6.29 5.89 6.53 0.23", "O 149 (GaZn2, was GaZn3) 2.95 3.63 4.43 4.11 4.60 0.88", "Ga 30 (4 O) 3.11 -16.3 18.0 18.1 18.7 0.78", "O 87 (Ga3) 3.18 6.10 5.36 4.94 5.60 0.53", "O 156 (GaZn3) 3.23 3.08 3.24 3.11 3.35 0.79", "O 145 (Ga2Zn) 3.44 6.07 6.06 5.69 6.22 0.40", "Zn 43 (4 O) 3.50 -23.9 -27.0 -27.1 -28.3 0.63", "O 97 (Ga2Zn) 3.52 6.10 5.08 4.71 5.27 0.66", "O 123 (Ga2Zn) 3.62 5.06 4.76 4.41 4.95 0.52", "Zn 40 (4 O) 3.70 -21.0 22.9 23.3 23.5 0.76", "Zn 52 (4 O) 3.71 -13.8 21.2 21.6 21.7 0.80", "Ga 26 (4 O) 3.72 14.1 14.7 14.8 15.3 0.75", "Ga 1 (4 O) 3.76 16.4 -13.8 -13.8 -14.3 0.80", "O 146 (GaZn2) 3.97 5.01 5.08 4.70 5.28 0.32"]}, "run_times": ["r²SCAN ground state, with core levels and field gradients, in VASP, 2 runs (162 atoms): 400 to 708 s each on 16 vCPUs (Intel Xeon).", "LAK ground state, with core levels and field gradients, in VASP (162 atoms): 693 s on 16 vCPUs (Intel Xeon).", "HSE06 ground state, with core levels and field gradients, in VASP (162 atoms): 3,783 s on 16 vCPUs (Intel Xeon)."]}